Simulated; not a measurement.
{"fragment": "Al(CH3)Cl2", "formula": "AlCH3Cl2", "face": "η₂-CuAl(001)", "about": "Part of a network of reactions for the thermal atomic layer deposition of CuAl on itself. The slab was cut from the crystal at rev-vdW-DF2's lattice (a = 12.064, b = 4.085, c = 6.914 Å), and is 11.3 Å thick, with its lowest 70% of atoms held and Al and Cu outermost. That cell is monoclinic, with β = 124.9°. In rev-vdW-DF2 it had the lowest surface energy of 43 endings of 6 low-index faces that aren't polar, each in its smallest cell, at chemical potentials midway between those of the film's equilibria with its two neighbouring solids. In rev-vdW-DF2's tests of this slab with Cl, CO and an adatom, a finer k-mesh than the energies' moved an energy of adsorption by up to 0.02 eV (1.6%), a wider cell (where the site was the same) by 0.01 eV (1.1%), and more held layers by 0.05 eV (3.6%), where the percentages are of those energies' mean size. The film is taken to be this form of the crystal, though it may grow in another, or be amorphous.", "method": "Plane-wave PAW DFT. rev-vdW-DF2 made the structures and vibrations, from starts that learned potentials proposed, and r²SCAN+rVV10, optB88-vdW and RPBE are single points on those structures. optB88-vdW is close kin to rev-vdW-DF2, so their agreement shows little, and RPBE has no dispersion, so it binds large fragments too weakly. A star marks what is adsorbed. Each fragment is alone in its cell on a clean face, where a film that grows is crowded and rough. Energies are electronic, with no zero-point energy unless they say so. The slab is Al60Cu55, with its lowest 80 atoms held, in a cell of 1.23 nm² by 30 Å, with a dipole correction. Its k-mesh is 2×2 shifted for structures and 3×3 shifted for energies, which are extrapolated from a Gaussian smearing of 0.2 eV. Each energy had a search for lower electronic states. rev-vdW-DF2's also tested for a magnet, and the other methods have spin only where it found one. Free molecules and solids were relaxed in rev-vdW-DF2 too, in cells and meshes of their own, and each method has one cutoff for them and the slab. Atoms count as bonded within 1.22 times the sum of their covalent radii plus 0.1 Å, and hollows of different stacking aren't told apart. Wavenumbers are with the slab held still, so by the reduced mass the stretch of a bond to one of its atoms is too low, by up to about half where that atom is much the lighter.", "search": "The learned potential PET-MAD relaxed 112 starts, which were made by docking it at random sites. It then tried 64 changes to the lowest. Another learned potential relaxed 144 more starts. DFT relaxed 5 of the proposed structures.", "known_errors": ["Against 9 binding energies of H, O and small molecules on Ru, Rh and Ir, derived from measurements, the mean absolute error was 0.33 eV (29% of the mean size) in rev-vdW-DF2, 0.49 (43%) in r²SCAN+rVV10, 0.33 (29%) in optB88-vdW and 0.29 (25%) in RPBE. In rev-vdW-DF2, all of them were too strong. RPBE's error is mostly that of NH₃ and two alkanes, which it binds too weakly or not at all. In rev-vdW-DF2, 7 differences between them of over 0.2 eV (0.61 on average) were 25% off, and 100% had the right sign. So rev-vdW-DF2 missed our pass mark (0.2 eV and 25%, with differences under 50% off and 85% right in sign). Trends between faces are barely tested. No measured case had a halogen, a precursor or a large ligand, or was on Mo or a compound.", "In all 26 whole reactions that were checked against tabulated enthalpies (of metal halides, carbonyls and RuO₄), all four methods put the way from the gaseous precursor to the film too far uphill, by a mean 1.6 to 1.9 eV a molecule (47% to 57% of the mean size). Their spread doesn't show this error, and how it's shared among the steps is unknown.", "A random 75 early fragments were searched again, about three times as hard and from another seed. In rev-vdW-DF2 that found a state over 0.1 eV lower (3% of a mean formation energy) in 6 of them, by at most 0.8 eV. The larger ones among them had had about 50 to 65 starts on PET-MAD, where later ones have 112."], "first_starts_that_became_something_else_on_PET-MAD": {"Al(CH3)Cl* + Cl*": 4, "AlCl2* + CH3*": 1}, "adsorption_energy_eV": {"reaction": "Al(CH3)Cl2(g) → Al(CH3)Cl2*", "rev-vdW-DF2": -2.06, "r²SCAN+rVV10": -2.23, "optB88-vdW": -2.12, "RPBE": -1.25, "range": "0.98 eV, 51% of their mean size (0.17 eV without RPBE)", "signs": "agree"}, "formation_energy_eV": {"reaction": "Al(solid) + CH4(g) + 2 HCl(g) → Al(CH3)Cl2* + 1.5 H2(g)", "rev-vdW-DF2": -3.59, "r²SCAN+rVV10": -3.78, "optB88-vdW": -3.91, "RPBE": -2.68, "range": "1.23 eV, 35% of their mean size (0.32 eV without RPBE)", "signs": "agree"}, "desorption": {"about": "Whole, by detailed balance with an ideal gas, assuming that every collision sticks with no barrier, on 15 sites a nm². It may react sooner. The adsorbate's atoms vibrate harmonically on a rigid slab, with imaginary modes and those under 50 cm⁻¹ raised to that, which understates the entropy of what is loosely bound.", "°C": [200, 300, 400], "rev-vdW-DF2_zero_point_change_on_adsorbing_eV": 0.01, "free_energy_of_adsorption_at_10_Pa_eV": {"rev-vdW-DF2": [-0.72, -0.46, -0.2], "r²SCAN+rVV10": [-0.9, -0.63, -0.37], "optB88-vdW": [-0.79, -0.52, -0.26], "RPBE": [0.08, 0.34, 0.61]}, "log10_rate_constant_per_s": {"rev-vdW-DF2": [-3.8, -0.2, 2.3], "r²SCAN+rVV10": [-5.7, -1.7, 1.0], "optB88-vdW": [-4.5, -0.8, 1.8], "RPBE": [4.7, 6.9, 8.3], "range": [10.4, 8.6, 7.3], "range_without_RPBE": [1.9, 1.5, 1.3]}}, "in_rev-vdW-DF2": {"bonded": "Al to 2 Al and 1 Cu; Cl to 1 Al (×2)", "bonds_to_the_slab_Å": {"Al1–Cu(s)": [2.38], "Al1–Al(s)": [3.05, 3.05], "Cl6–Al(s)": [2.36], "Cl7–Al(s)": [2.36]}, "own_bonds_Å": {"Al1–C2": 1.96, "C2–H3": 1.1, "C2–H4": 1.1, "C2–H5": 1.1, "Al1–Cl6": 2.35, "Al1–Cl7": 2.35}, "bader_charge_e": -0.4, "bader_charges_e": {"Al1": 2.06, "C2": -0.71, "H3": 0.01, "H4": 0.0, "H5": 0.0, "Cl6": -0.88, "Cl7": -0.88}, "work_function_eV": {"clean": 4.09, "with_it": 4.27}, "d_band_centre_of_the_bonded_atoms_when_clean_eV": -3.45, "largest_move_of_a_slab_atom_Å": 0.18, "wavenumbers_cm-1": "57 62 66 102 119 132 137 174 182 232 299 302 630 654 657 1175 1397 1400 2932 3010 3012", "poses_and_their_eV_above_it_on_the_structures_mesh": [["Al to 2 Al and 1 Cu; Cl to 1 Al (×2)", 0.0], ["Al to 1 Al; Cl to 1 Al (×2)", 0.07], ["Al to 2 Al and 1 Cu; Cl to 1 Al (×2)", 0.08], ["Al to 2 Al and 1 Cu; C to 1 Al; Cl to 1 Al", 0.46]], "structure_Å": "Al1 0.00 0.00 2.26; C2 -0.54 -0.92 3.90; H3 -0.21 -0.37 4.79; H4 -0.11 -1.93 3.93; H5 -1.64 -1.02 3.94; Cl6 -0.77 2.22 2.43; Cl7 2.31 0.40 2.43; Cu(s) -0.30 -0.50 -0.05; Al(s) -1.29 1.79 0.16; Al(s) 2.19 -0.27 0.16"}, "run_times": ["a search for a fragment's poses with the learned potential PET-MAD (122 atoms): 517 s on 16 vCPUs (AMD EPYC).", "relaxations with a learned potential, and not DFT (122 atoms): 19 s on one shared H100.", "rev-vdW-DF2 relaxation of a slab, 6 runs (115 to 122 atoms): 109 to 352 s each on 16 vCPUs (AMD EPYC, Intel Xeon).", "rev-vdW-DF2 single point on a slab, with a search for lower electronic states, 4 runs (115 to 122 atoms): 36 to 1,092 s each on 16 vCPUs (AMD EPYC, Intel Xeon).", "r²SCAN+rVV10 single point on a slab, with a search for lower electronic states, 2 runs (115 to 122 atoms): 228 to 231 s each on 16 vCPUs (AMD EPYC).", "optB88-vdW single point on a slab, with a search for lower electronic states, 2 runs (115 to 122 atoms): 135 to 229 s each on 16 vCPUs (Intel Xeon).", "RPBE single point on a slab, with a search for lower electronic states, 2 runs (115 to 122 atoms): 85 to 121 s each on 16 vCPUs (AMD EPYC, Intel Xeon).", "rev-vdW-DF2 force constants of an adsorbate by finite differences in the DFT code, 2 runs (122 atoms): 1,220 to 2,078 s each on 16 vCPUs (Intel Xeon)."]}